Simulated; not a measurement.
{"formula": "Ta5Mo2", "space_group": "P-1", "property": "relaxed structure and formation energy", "method": {"name": "r²SCAN", "program": "dft", "known_error": "On alloys and other crystals with few anions or none in our tests, it missed measured formation enthalpies by 0.05 eV per atom and volumes by 1.5% on average. Its competing phases and elements may have used any of our builds. Put on one zero, their energies agreed within 0.13 meV per atom in nine of ten, but about one magnetic run in fifty ended in another state."}, "notes": ["A learned potential took the relaxation's first steps, and DFT finished it. No distortion of lower symmetry was looked for, except any that an order of spins or orbitals brings, so the crystal may be unstable against one.", "The values with spin–orbit coupling rest on a further run, with no atom moved. All the others leave it out.", "The hull is built from a list of measured and predicted phases of these elements, in the same method. Most of those were relaxed by a learned potential and then loosely by DFT, which in a few left the potential's cell as it was.", "In our tests the cohesive energies of 22 transition metals missed by 0.4 eV per atom on average, and a compound carries its elements' errors in proportion.", "The states at the Fermi level are averaged over about 0.1 eV.", "A label such as Ta1 counts that element's sites, in the structure's order.", "The formation energy is relative to bcc Ta and bcc Mo."], "values": {"formation_energy_eV_per_atom": -0.07, "energy_above_hull_meV_per_atom": 70, "cohesive_energy_eV_per_atom": 7.36, "band_gap_eV": 0.0, "states_at_fermi_level_per_eV_per_atom": 0.97, "unenhanced_sommerfeld_coefficient_mJ_per_K2_per_mol_of_atoms": 2.28, "density_g_per_cm3": 15.07, "volume_Å3_per_atom": 17.27, "magnetic_order": "none", "formation_energy_with_spin_orbit_eV_per_atom": -0.074, "band_gap_with_spin_orbit_eV": 0.0, "states_at_fermi_level_with_spin_orbit_per_eV_per_atom": 0.98, "dimensions_of_bonding": 3, "is_polar": false, "nearest_neighbours_Å": {"Ta–Mo": 2.72}, "neighbours": {"Ta1": "4 Mo (2 at 2.79 and 2 at 3.28 Å) and 10 Ta (6 at 2.83 to 2.87 and 4 at 3.24 Å)", "Ta2": "4 Mo (2 at 2.72 to 2.83 and 2 at 3.28 to 3.30 Å) and 10 Ta at 2.80 to 3.36 Å", "Ta3": "4 Mo (2 at 2.74 to 2.75 and 2 at 3.21 to 3.22 Å) and 10 Ta at 2.83 to 3.36 Å", "Mo": "10 Ta (5 at 2.72 to 2.83 and 5 at 3.21 to 3.30 Å) and 4 Mo (1 at 2.83, 2 at 2.87 and 1 at 3.25 Å)"}, "lowest_mixture_of_other_formulas": [{"formula": "Ta2Mo", "space_group": "I4/mmm", "share_of_atoms": 0.643, "formation_energy_eV_per_atom": -0.158, "structure_is_from": "Alexandria"}, {"formula": "Ta4Mo", "space_group": "I4/m", "share_of_atoms": 0.357, "formation_energy_eV_per_atom": -0.101, "structure_is_from": "Alexandria"}], "energy_above_that_mixture_meV_per_atom": 67}, "structure": {"cell": {"a": 2.869, "b": 6.983, "c": 7.051, "alpha": 117.91, "beta": 97.03, "gamma": 97.77}, "sites": [["Ta", "1a", 0, 0, 0], ["Ta", "2i", 0.1656, 0.5661, 0.8563], ["Ta", "2i", 0.4309, 0.7225, 0.5712], ["Mo", "2i", 0.282, 0.1429, 0.7136]], "relaxed_in": "r²SCAN", "before_relaxation": {"source": "a calculated one from the Alexandria database", "space_group": "P-1", "cell": {"a": 2.873, "b": 7.032, "c": 7.088, "alpha": 118.07, "beta": 97.35, "gamma": 97.55}, "sites": [["Ta", "1a", 0, 0, 0], ["Ta", "2i", 0.1628, 0.5677, 0.8567], ["Ta", "2i", 0.4323, 0.7211, 0.571], ["Mo", "2i", 0.2828, 0.143, 0.7138]]}}, "notes_on_the_results": {"notes": ["The crystal lies 70 meV per atom above another structure of this formula, one from Alexandria in space group C2/m. That structure has a formation energy of −0.141 eV per atom and 17.3 Å³ per atom, and is listed with 7 atoms in its primitive cell. On its own mesh of k-points, that structure's gap is zero in r²SCAN.", "No lower state came from starting with parallel or opposed spins."]}, "run_times": {"relaxation_and_ground_state": ["The learned potential PET-MAD, first guess at the structure, which DFT may not use (7 atoms): 17 s on 4 vCPUs (AMD EPYC).", "r²SCAN single point, 3 runs (7 atoms): from 20 s (300 k-points, light settings) to 39 s (96 k-points, spin-polarised) on 4 vCPUs (Intel Xeon), summing to 83 s.", "r²SCAN single point, 18 runs: from 6 s (7 atoms, 300 k-points, spin-polarised, light settings) to 31 s (14 atoms, 180 k-points, spin-polarised, light settings) on 16 vCPUs, summing to 5.2 min.", "r²SCAN relaxation, 2 runs (7 atoms): 18 s (350 k-points, 7 steps) and 26 s (833 k-points, 6 steps) on 16 vCPUs (Intel Xeon).", "r²SCAN single point with band energies (7 atoms, 420 k-points, bands at 1,042 k-points): 10 s on 16 vCPUs (AMD EPYC).", "r²SCAN single point with density of states (7 atoms, 160 k-points, 1,280-point k-mesh for the density of states): 13 s on 16 vCPUs (Intel Xeon).", "r²SCAN+SOC single point with density of states (7 atoms, 160 k-points, 1,280-point k-mesh for the density of states): 51 s on 16 vCPUs (Intel Xeon).", "Together these used 2.0 vCPU-hours."]}}